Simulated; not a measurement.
{"conductor": "Al3Sc (L12)", "grain_boundary": "asymmetric 61.9° boundary (1 -5 5)/(-7 -1 1) (Σ17)", "series": ["Asymmetric high-angle grain boundaries in Al3Sc (L12)", "The asymmetric 61.9° boundary (1 -5 5)/(-7 -1 1) (Σ17) in cubic conductors"], "method_of_the_energies": "Plane-wave PAW DFT in our DFT code, at 0 K, without vibrations or spin–orbit coupling. The periodic cell has 208 atoms, and two boundaries about 15 Å apart, which an inversion makes alike. r²SCAN relaxed its atoms (to 0.015 eV/Å, on a coarser mesh, and without the program's test for saddles) and its third vector. The energies are single points on a mesh of 18 k-points in the whole zone, in a single layer along the normal, with a Gaussian smearing of 0.15 eV extrapolated to none, and with the search for lower electronic states on. Those in PBEsol and RPBE are on r²SCAN's structures, scaled evenly to each method's own bulk volume. The plane waves fade out smoothly around 450 eV in r²SCAN, 450 eV in PBEsol and 450 eV in RPBE. The boundary's energy is the excess over the perfect crystal, on the same k-points in the plane, so that much of their error cancels.", "method_of_the_resistance": "Landauer transmission at zero bias between two semi-infinite perfect crystals, from plane-wave PAW DFT in our DFT code, in r²SCAN, PBEsol and LAK (the meta-GGA of Lebeda, Aschebrock and Kümmel), all on one structure. The junction's potential comes from a slab of 316 atoms, with about 15 Å or more of each crystal, k-points that span 38 Å or more, a Gaussian smearing of 0.1 eV and no search for lower electronic states. Each crystal's potential comes from a bulk run of its own. The plane waves fade out smoothly around 330 eV in r²SCAN, 300 eV in PBEsol and 570 eV in LAK. The conductance per area, G, is averaged over the electrons' energies at 300 K, with the atoms at rest, and is summed over 50 inequivalent k-points in r²SCAN, on a fixed mesh of 16×6. With G₁ and G₂ the perfect crystals' ballistic conductances, the specific resistance is 1/G − (1/G₁ + 1/G₂)/2, a formula that takes the arriving electrons' directions to be randomised. 1 fΩ m² is 10⁻¹⁵ Ω m². The junction is one boundary of the periodic cell, cut midway to the next on each side, and not relaxed again. The program's second, refined self-consistent run was left out.", "structure_found_by": "Learned potentials only proposed the structures. 4 independent searches, and one more from their best, made 28,217 trials on the learned NEP89 and PET-MAD-XS, many with annealing, that varied the grains' slide and the boundary's number of atoms, and exchanged unlike atoms, at the crystal's own composition. The learned PET-MAD ranked the best, and another learned potential annealed the lowest again. r²SCAN relaxed 13 candidates, and this is the lowest that ended soundly, as the relaxation's mesh ranked them. No larger repeat was tried, and the search kept the boundary to a layer about 10 Å thick.", "tests": "These tests began from our usual meshes, which have a single layer of k-points along the normal. We tested one randomly drawn high-angle boundary in each of nine conductors, in r²SCAN. Grains about 1.7 times as thick changed the energy by at most 3%. Outside MoSi2, they changed the resistance by 4% in Cu and by under 2% in the rest. In six, 18 Å of each crystal in place of 11, and a finer sum over k-points, each changed the resistance by under 1%. MoSi2's changed by 7% with a longer slab and by 2% with a finer sum. Searches twice as long, from other seeds, changed the energy by at most 1.9% for eight boundaries in elemental metals and eight in compounds, but two of their resistances by 5 and 9%. For one boundary each in CoAl, RhAl, IrAl, NiSi and NiSi2, 22 Å of each crystal in place of 15 changed the resistance by at most 0.4%, though a crystal's potential had strayed by up to 0.5 eV. On 15 ordered grain boundaries in 11 conductors, 25 Å of each crystal in the slab changed the resistance by at most 0.5%. As a second code, SIESTA with TBtrans repeated 21 of our smaller general boundaries and faults in PBEsol, on the same structures and by the same formula. Of those, 9 had guests, and all were drawn at random. Our DFT code's whole resistance differed from SIESTA's by a median 0.9%, and by at most 19%.", "lab_check": "We found no usable measurement of the resistance of a boundary or fault in such a compound. On elemental metals' clean boundaries this method missed its lab check, as in earlier studies, since real polycrystals resisted up to several times as much. These energies haven't been compared with measurements.", "geometry": {"chosen": "At random, from the boundaries with unlike planes on the two sides that fit a small periodic cell, are turned by over 15° and lie over 10° from a symmetric one, leaving out those near Σ3 to Σ11. It stands for a general boundary, but isn't a draw from a real film's.", "lower grain": {"plane": "(1 -5 5)", "along_x": "[0 -1 -1]"}, "upper grain": {"plane": "(-7 -1 1)", "along_x": "[0 -1 -1]"}, "disorientation_deg": 61.9, "that_smallest_equivalent_rotation's_axis_from_the_boundary's_normal_deg": 37, "sigma": 17, "largest_strain_of_either_grain_in_the_plane_percent": 0.0, "r²SCAN_lattice_constants_A": [4.087, 4.087, 4.087]}, "doubts": ["Some of these results are doubtful; see the notes after them."], "energy_J_m2": {"r²SCAN": 0.82, "PBEsol": 0.8, "RPBE": 0.69}, "resistance": {"r²SCAN": {"specific_resistance_fOhm_m2": 1.77, "conductance_per_fOhm_m2": 0.2843, "perfect_crystal's_ballistic_conductance_per_fOhm_m2": {"lower grain": 0.566, "upper grain": 0.575}, "percent_of_channels_reflected": {"lower grain": 49.8, "upper grain": 50.6}, "percent_that_must_reflect_for_want_of_a_channel_at_the_same_wavevector_of_this_cell": {"lower grain": 13.0, "upper grain": 14.0}, "change_in_the_resistance_on_every_other_k_point_percent": 2.9}, "PBEsol": {"specific_resistance_fOhm_m2": 1.75, "conductance_per_fOhm_m2": 0.2859, "perfect_crystal's_ballistic_conductance_per_fOhm_m2": {"lower grain": 0.569, "upper grain": 0.578}, "percent_of_channels_reflected": {"lower grain": 49.8, "upper grain": 50.5}, "percent_that_must_reflect_for_want_of_a_channel_at_the_same_wavevector_of_this_cell": {"lower grain": 12.0, "upper grain": 14.0}, "change_in_the_resistance_on_every_other_k_point_percent": 2.9}, "LAK": {"specific_resistance_fOhm_m2": 1.77, "conductance_per_fOhm_m2": 0.2836, "perfect_crystal's_ballistic_conductance_per_fOhm_m2": {"lower grain": 0.566, "upper grain": 0.574}, "percent_of_channels_reflected": {"lower grain": 49.9, "upper grain": 50.6}, "percent_that_must_reflect_for_want_of_a_channel_at_the_same_wavevector_of_this_cell": {"lower grain": 13.0, "upper grain": 14.0}, "change_in_the_resistance_on_every_other_k_point_percent": 2.7}}, "its_range_across_methods_as_percent_of_their_mean": 1.0, "resistivity_that_one_such_boundary_across_a_line_every_10_nm_would_add_uOhm_cm": {"r²SCAN": 17.7, "PBEsol": 17.5, "LAK": 17.7}, "resistance_over_that_of_a_wall_that_scatters_every_electron_at_random": {"r²SCAN": 1.0, "PBEsol": 1.0, "LAK": 1.0}, "copper_by_the_same_methods": {"of": "the same boundary", "specific_resistance_fOhm_m2": {"r²SCAN": 0.145, "PBEsol": 0.145, "LAK": 0.148}, "this_one's_over_that": {"r²SCAN": 12, "PBEsol": 12, "LAK": 12}}, "another_form_of_this_boundary": {"about": "In r²SCAN, the next form, as the relaxation's mesh ranked them.", "energy_J_m2": 0.83, "specific_resistance_fOhm_m2": 2.04}, "the_boundary": {"about": "In r²SCAN, against the perfect crystal with as many atoms. An atom is disturbed if its dozen or so nearest neighbours lie, as a root mean square, over 0.29 Å from their places on either side, where one of the wrong element counts as missing.", "repeat's_area_A2": 119.3, "excess_volume_A3_per_A2": 0.32, "disturbed_atoms_per_nm2": 23.5, "thickness_of_their_layer_A": 5.1, "change_in_pairs_within_3.49_A_per_nm2": {"Al–Al": -5.0, "Al–Sc": -3.4, "Sc–Sc": 0.0}, "shortest_distances_A": {"Al–Al": {"here": 2.66, "in_the_bulk": 2.89}, "Al–Sc": {"here": 2.73, "in_the_bulk": 2.89}, "Sc–Sc": {"here": 3.65, "in_the_bulk": 4.09}}, "roomiest_hole's_distance_to_its_atoms_A": {"here": 2.39, "in_the_bulk": 2.04}}, "structure": {"repeat_in_the_plane_A": [[5.7793, 0.0, 0.0], [2.8897, 20.6364, 0.0]], "lower_crystal": {"fills_the_heights_below_A": -0.286, "vectors_A": [[-5.7793, 0.0, 0.0], [-2.8897, -20.6364, 0.0], [0.0, 4.0464, 0.5722]], "atoms_A": [["Sc", 4.334, -1.821, -1.717], ["Al", 1.445, -1.821, -1.717], ["Al", 2.89, 0.0, 0.0], ["Al", 2.89, 0.405, -2.861]]}, "atoms_between_A": [["Al", 2.89, 0.0, 0.0], ["Al", 1.445, 10.318, 0.0], ["Al", 0.0, 0.0, 0.0], ["Sc", 4.334, 10.318, 0.0], ["Al", 5.784, 4.032, 0.396], ["Al", 2.886, 4.031, 0.397], ["Sc", 4.333, 14.342, 0.731], ["Al", 7.223, 14.355, 0.748], ["Al", 2.889, 8.114, 1.051], ["Al", 5.78, 8.114, 1.051], ["Sc", 4.335, 18.457, 1.251], ["Al", 7.224, 18.431, 1.254], ["Sc", 1.444, 1.82, 1.646], ["Al", 4.334, 1.805, 1.662], ["Al", 5.772, 12.104, 1.83], ["Al", 2.896, 12.104, 1.831], ["Al", 4.335, 5.881, 2.053], ["Sc", 1.445, 5.881, 2.056], ["Al", 2.889, 16.195, 2.437], ["Al", 5.779, 16.195, 2.437], ["Sc", 1.445, 9.88, 2.902], ["Al", 4.334, 9.895, 2.943], ["Al", 2.894, 20.293, 2.96], ["Al", 5.773, 20.292, 2.961], ["Al", 5.782, 3.634, 3.234], ["Al", 2.887, 3.634, 3.234], ["Sc", 7.224, 13.903, 3.599], ["Al", 4.334, 13.891, 3.606], ["Al", 2.893, 7.673, 3.917], ["Al", 5.776, 7.673, 3.918], ["Al", 4.334, 18.071, 4.082], ["Sc", 7.223, 18.089, 4.147], ["Al", 1.445, 1.512, 4.616], ["Sc", 4.335, 1.51, 4.649], ["Al", 5.777, 11.631, 4.75], ["Al", 2.892, 11.632, 4.75], ["Sc", 4.335, 5.441, 4.751], ["Al", 1.445, 5.451, 4.768], ["Al", 2.877, 15.743, 5.259], ["Al", 5.791, 15.744, 5.259], ["Al", 1.445, 9.309, 5.914], ["Sc", 4.335, 9.281, 5.967], ["Al", 2.912, 19.994, 5.983], ["Al", 5.757, 19.995, 5.985], ["Al", 2.828, 3.553, 6.1], ["Al", 5.84, 3.554, 6.101], ["Al", 7.223, 13.498, 6.523], ["Sc", 4.334, 13.527, 6.534], ["Al", 5.816, 6.714, 6.686], ["Al", 2.852, 6.713, 6.688], ["Sc", 4.334, 17.569, 6.824], ["Al", 7.223, 17.6, 6.891], ["Al", 2.783, 11.259, 7.472], ["Al", 5.886, 11.259, 7.473], ["Sc", 1.444, 1.613, 7.616], ["Al", 4.334, 1.499, 7.676], ["Al", 5.841, 15.411, 8.147], ["Al", 2.824, 15.41, 8.148], ["Sc", 4.333, 4.637, 8.314], ["Al", 1.443, 4.651, 8.33], ["Al", 4.333, 7.548, 8.893], ["Sc", 1.442, 7.602, 8.901], ["Al", 5.821, 17.999, 9.112], ["Al", 2.846, 18.0, 9.112], ["Al", 5.748, 0.018, 9.504], ["Al", 2.917, 0.018, 9.505], ["Sc", 4.333, 10.341, 9.569], ["Sc", 7.222, 13.2, 9.611], ["Al", 1.444, 10.344, 9.644], ["Al", 4.332, 13.226, 9.817], ["Al", 5.785, 2.822, 9.999], ["Al", 2.879, 2.822, 9.998], ["Al", 7.222, 16.06, 10.561], ["Al", 5.781, 5.69, 10.587], ["Al", 2.883, 5.69, 10.588], ["Sc", 4.333, 16.052, 10.593], ["Al", 2.893, 8.524, 11.19], ["Al", 5.771, 8.525, 11.191], ["Al", 4.332, 18.889, 11.289], ["Sc", 7.222, 18.902, 11.329], ["Al", 2.879, 11.45, 11.716], ["Al", 5.785, 11.449, 11.717], ["Al", 4.33, 1.077, 11.767], ["Sc", 1.441, 1.077, 11.806], ["Al", 2.868, 14.197, 12.197], ["Al", 5.794, 14.196, 12.197], ["Sc", 4.331, 3.888, 12.319], ["Al", 1.44, 3.895, 12.324], ["Sc", 1.44, 6.729, 12.896], ["Al", 5.773, 17.031, 12.907], ["Al", 2.89, 17.032, 12.907], ["Al", 4.33, 6.716, 12.915], ["Sc", 4.33, 9.574, 13.45], ["Al", 1.44, 9.577, 13.454], ["Al", 2.895, 19.909, 13.541], ["Al", 5.765, 19.91, 13.541], ["Al", 4.329, 12.396, 14.005], ["Sc", 7.219, 12.406, 14.016], ["Al", 5.77, 2.095, 14.082], ["Al", 2.888, 2.094, 14.082], ["Al", 7.218, 15.217, 14.559], ["Sc", 4.329, 15.204, 14.561], ["Al", 2.888, 4.916, 14.634], ["Al", 5.77, 4.916, 14.634], ["Al", 4.328, 18.065, 15.193], ["Al", 5.773, 7.747, 15.193], ["Al", 2.883, 7.747, 15.193], ["Sc", 7.218, 18.065, 15.193]], "upper_crystal": {"fills_the_heights_above_A": 15.479, "vectors_A": [[-5.7793, 0.0, 0.0], [-2.8897, -20.6364, 0.0], [2.8897, 2.8324, 0.5722]], "atoms_A": [["Sc", 4.328, -2.571, 15.193], ["Al", 1.439, -2.571, 15.193], ["Al", 2.883, -0.75, 13.476], ["Al", 2.883, -3.583, 12.904]]}}, "notes_on_the_results": {"doubts": ["Atoms in the middle between the two boundaries lie up to 0.2 Å from the crystal's sites, so the junction is strained where it meets the perfect crystals, and a longer cell may give other values.", "In r²SCAN another form, within 0.01 J/m² of this one, resists 15% more."]}, "run_times": ["r²SCAN relaxation of the bulk, in our DFT code (4 atoms): 6 s on 16 vCPUs (AMD EPYC).", "search for the boundary's low forms, on the learned potentials NEP89, PET-MAD-XS and PET-MAD, 5 runs: 5,435 to 5,495 s each on 32 vCPUs (AMD EPYC).", "anneals by molecular dynamics, and relaxations with a learned potential, and not DFT, 3 runs (208 to 224 atoms): 469 to 618 s each on one shared H100.", "r²SCAN relaxation of a form of the boundary, in our DFT code, 13 runs (208 to 224 atoms): 10 to 19 s each on one H200.", "r²SCAN single points of the grains' perfect crystals, in our DFT code (4 atoms): 10 s on one H100.", "r²SCAN single point of the bicrystal, in our DFT code (208 atoms): 32 s on one H200.", "r²SCAN single points of the grains' perfect crystals, in our DFT code (4 atoms): 11 s on one H200.", "PBEsol relaxation of the bulk, in our DFT code (4 atoms): 6 s on 16 vCPUs (AMD EPYC).", "PBEsol single point of the bicrystal, in our DFT code (208 atoms): 20 s on one H200.", "PBEsol single points of the grains' perfect crystals, in our DFT code (4 atoms): 13 s on one H200.", "RPBE relaxation of the bulk, in our DFT code (4 atoms): 6 s on 16 vCPUs (AMD EPYC).", "RPBE single point of the bicrystal, in our DFT code (208 atoms): 21 s on one H200.", "RPBE single points of the grains' perfect crystals, in our DFT code (4 atoms): 15 s on one H200.", "r²SCAN transmission in our DFT code, 2 runs (316 to 320 atoms): 114 to 124 s each on one H200.", "PBEsol transmission in our DFT code (316 atoms): 121 s on one H100.", "LAK transmission in our DFT code (316 atoms): 212 s on one H200.", "r²SCAN single point of the bicrystal, in our DFT code (220 atoms): 37 s on one H100."]}